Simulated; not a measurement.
{"formula": "Rb2LiU2S6", "space_group": "C2/m", "property": "effective masses", "method": {"name": "r²SCAN+rVV10 without spin–orbit coupling or phonons, as the bare bands' conductivity masses, averaged over each edge's carriers at 300 K", "program": "The DFT code and BoltzTraP2 26.3.1", "known_error": "Our tests don't cover masses that fail their checks, or that are from a gap under 0.1 eV."}, "notes": ["Values are capped at 50 mₑ. A heavier mass is only rough, and the interpolation's noise can make it far too light.", "In reality an actinide's 5f bands are much changed by spin–orbit coupling and by correlation, which are left out, so the figures for any edge that is made of them are only a rough guide.", "The remaining notes are on the crystal's structure and ground state.", "A partly filled 5f shell has several states in r²SCAN, and a calculation can end in one that is up to 0.1 eV per atom above the lowest, with another gap and another ranking of the magnetic orders.", "The ground state's moments on uranium are the spins alone, without the orbital moments that spin–orbit coupling brings. The real moments on uranium, and their order, may be quite different, or they may vanish.", "r²SCAN puts the filled 5f levels of uranium too high and the empty ones too low, so the real gap may be much wider than r²SCAN's.", "The ground state's two gaps alone don't show whether spin–orbit coupling has inverted the bands.", "r²SCAN+rVV10 can choose the wrong magnetic order, or give one to a crystal that really has none."], "caution": "Some of these results are doubtful; see the notes after them.", "values": {"electron_mass_mₑ": null, "hole_mass_mₑ": null}, "structure": {"cell": {"a": 6.862, "b": 12.01, "c": 7.966, "beta": 105.42}, "sites": [["Rb", "4g", 0, 0.1571, 0], ["Li", "2c", 0, 0, 0.5], ["U", "4h", 0, 0.3338, 0.5], ["S", "4i", 0.2861, 0, 0.317], ["S", "8j", 0.2319, 0.1774, 0.6871]], "relaxed_in": "r²SCAN+rVV10", "starting_structure": "a calculated one from the Alexandria database"}, "ground_state": {"method": "r²SCAN+rVV10", "program": "dft", "energy_above_hull_meV_per_atom": 17, "magnetic_order": "ferromagnetic", "kind_of_order_is_decided_in_this_method": false}, "notes_on_the_results": {"notes": ["Carrier masses, by BoltzTraP2 on the DFT code's bands in r²SCAN+rVV10 without spin–orbit coupling, whose gap is 0.09 eV. They are averaged over the carriers in all of a band edge's valleys at 300 K, with one relaxation time. Below, k is in the reciprocal axes of the conventional cell. The figures in these notes are only a guide, and aren't given as values.", "Electrons, whose edge lies at the zone-boundary point k = (0, 0, 0.5): 2.82 mₑ along a, 7.80 along b and 540 normal to the ab plane, with a harmonic mean of 6.19. Their density-of-states mass, that of one band with both spins which would hold as many carriers as all their valleys do, is 5.03 mₑ. At the edge's own wavevector, the next band of its spin lies 0.25 eV higher. Among the states within 0.1 eV of the edge, that vertical distance falls to zero. The other spin's edge lies about 0.95 eV higher.", "Holes, whose edge lies at the zone-boundary point k = (0, 1, 0.5): 0.50 mₑ along b, 2.04 along a and 360 normal to the ab plane, with a harmonic mean of 1.21. Their density-of-states mass, that of one band with both spins which would hold as many carriers as all their valleys do, is 1.56 mₑ. At the edge's own wavevector, the next band of its spin lies 0.76 eV lower. Among the states within 0.1 eV of the edge, that vertical distance falls to about 0.64 eV. The other spin's edge lies about 1.72 eV lower.", "With a gap under 0.1 eV the masses are unsure, since a slight error in the levels could close it, or change a light mass greatly.", "The remaining notes are on the crystal's structure and ground state.", "The magnetic order is undecided, since the lowest states are too close to rank with confidence."]}, "run_times": {"this_property": ["r²SCAN+rVV10 single point with band energies, 6 runs (11 atoms, 294 k-points, spin-polarised): from 30 s (bands at 55 k-points) to 76 s (bands at 320 k-points) on 16 vCPUs (Intel Xeon), summing to 5.3 min.", "BoltzTraP2, band interpolation and Boltzmann transport (11 atoms, 4 bands, 578 irreducible k-points): 23 s on 4 vCPUs (Intel Xeon).", "Together these used 87 vCPU-minutes."]}}